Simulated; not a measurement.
{"formula": "Y3PtGe3", "space_group": "C2/m", "property": "electric field gradients and quadrupole couplings", "method": {"name": "r²SCAN", "program": "dft", "known_error": "These runs use's own PAW data, which differ from the ground state's."}, "notes": ["The gradients are for atoms at rest. Vzz is the tensor's principal value of largest size. A coupling is the size of eQVzz/h, for the isotope's tabulated quadrupole moment Q (Stone, IAEA, INDC(NDS)-0833, 2021). A site's number counts its element's sites in the structure's order.", "Spin–orbit coupling is left out, which can move the gradients at and beside Pt. In our tests it moved some heavy elements' by next to nothing, and Bi's in Bi₂Se₃ by over half.", "We haven't compared a gradient at Pt with measurement, so the known error doesn't cover it."], "caution": "Some of these results are doubtful; see the notes after them.", "structure": {"cell": {"a": 10.58, "b": 4.307, "c": 14.005, "beta": 110.15}, "sites": [["Y", "4i", 0.0351, 0, 0.3794], ["Y", "4i", 0.101, 0, 0.9239], ["Y", "4i", 0.2445, 0, 0.2279], ["Pt", "4i", 0.2481, 0, 0.6118], ["Ge", "4i", 0.3659, 0, 0.4611], ["Ge", "4i", 0.3775, 0, 0.9245], ["Ge", "4i", 0.4676, 0, 0.7701]], "relaxed_in": "r²SCAN", "starting_structure": "a calculated one from the Alexandria database"}, "values": {"sites": {"Y1": {"Vzz_1e21_V_per_m2": -2.23, "asymmetry": 0.79}, "Y2": {"Vzz_1e21_V_per_m2": -1.44, "asymmetry": 0.96}, "Y3": {"Vzz_1e21_V_per_m2": 2.46, "asymmetry": 0.37}, "Pt": {"Vzz_1e21_V_per_m2": 20.8, "asymmetry": 0.46, "Vzz_axis": "towards a neighbouring Ge"}, "Ge1": {"Vzz_1e21_V_per_m2": 10.6, "asymmetry": 0.3, "isotope": "73Ge", "quadrupole_coupling_size_MHz": 50.4, "highest_NQR_line_MHz": 8.34}, "Ge2": {"Vzz_1e21_V_per_m2": -9.32, "asymmetry": 0.21, "isotope": "73Ge", "quadrupole_coupling_size_MHz": 44.2, "highest_NQR_line_MHz": 7.34}, "Ge3": {"Vzz_1e21_V_per_m2": 8.23, "asymmetry": 0.67, "isotope": "73Ge", "quadrupole_coupling_size_MHz": 39.0, "highest_NQR_line_MHz": 6.26}}}, "ground_state": {"method": "r²SCAN", "program": "dft", "energy_above_hull_meV_per_atom": 13, "magnetic_order": "none"}, "notes_on_the_results": {"notes": ["By Löwdin's projections in the DFT code, Pt's d orbitals hold 8.97 electrons, and dxy + dx²−y² − (dxz + dyz)/2 − dz² is −0.04, with z along the axis of Vzz. These counts move charge from anions to cations, so they compare only between sites with like neighbours, and to about 0.03 electron. A positive imbalance makes Vzz more positive, but uneven p orbitals, which aren't counted, often outweigh it.", "The gradient at Pt is what is left of large parts that cancel.", "At Y1, Y2, Y3, Ge1, Ge2 and Ge3, a coarser mesh of k-points may change the gradient by up to a quarter, or by 0.04 × 10²¹ V/m² where it is small.", "Where the asymmetry is near 1, Vzz's sign and axis say little."]}, "run_times": {"this_property": ["r²SCAN single point with electric field gradients (14 atoms, 735 k-points): 1.7 min on 16 vCPUs (Intel Xeon).", "r²SCAN single point with electric field gradients on a coarser k-mesh as a check (14 atoms, 288 k-points): 2.0 min on 4 vCPUs (Intel Xeon).", "r²SCAN single point (14 atoms, 288 k-points): 22 s on 16 vCPUs (AMD EPYC).", "Together these used 41 vCPU-minutes."]}}